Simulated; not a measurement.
{"formula": "YCuS2", "space_group": "Pnma", "property": "band gap under pressure", "method": {"name": "r²SCAN, from cells of slightly less and more volume with the shape and atoms relaxed, at 0 K", "program": "dft", "known_error": "In our tests of r²SCAN on nine mostly stiff crystals without moments, the gap's dE/d ln V was on average 1.0 eV from the measured one and its dE/dP 7 meV per GPa, though a soft crystal's error per GPa can be many times that."}, "notes": ["The remaining notes are on the crystal's structure and ground state.", "r²SCAN puts Cu's and Ag's filled d levels too high, so such a compound's gap is typically 0.6 to 1.1 eV too narrow, and can close."], "caution": "Some of these results are doubtful; see the notes after them.", "values": {"gap_slope_with_pressure_meV_per_GPa": -13.2, "gap_slope_with_log_volume_eV": 1.02, "least_direct_gap_slope_with_log_volume_eV": 0.17, "hydrostatic_bulk_modulus_GPa": 77.0}, "structure": {"cell": {"a": 13.454, "b": 3.946, "c": 6.245}, "sites": [["Y", "4c", 0.1345, 0.25, 0.0023], ["Cu", "4c", 0.4565, 0.25, 0.1218], ["S", "4c", 0.2979, 0.25, 0.2562], ["S", "4c", 0.4612, 0.25, 0.7461]], "relaxed_in": "r²SCAN", "starting_structure": "a measured one from the Crystallography Open Database"}, "ground_state": {"method": "r²SCAN", "program": "dft", "energy_above_hull_meV_per_atom": 0, "band_gap_eV": 1.9, "magnetic_order": "none"}, "notes_on_the_results": {"notes": ["With 2% less and more volume (steps of 0.02 in ln V), and the shape and atoms relaxed, the pressure changes by +1.60 and −1.48 GPa, which is a bulk modulus of 77.0 GPa. Each 1% of volume changes a by 0.40%, b by 0.34% and c by 0.26%.", "The r²SCAN gap changes by −21 meV when squeezed and by +20 meV when stretched, so dE/d ln V is 1.02 eV and dE/dP is −13.2 meV per GPa.", "The least direct gap changes by −4 meV when squeezed and by +3 meV when stretched, so its dE/d ln V is 0.17 eV and its dE/dP is −2.2 meV per GPa.", "A slope of under 1 eV in the volume is within the method's error, so even its sign is unsure."]}, "run_times": {"this_property": ["r²SCAN relaxation in a fixed cell, 8 runs (16 atoms, 112 k-points): from 9 s (2 steps) to 22 s (5 steps) on 16 vCPUs (AMD EPYC), summing to 2.0 min.", "r²SCAN single point with band energies, 3 runs (16 atoms, 30 k-points, bands at 23 k-points): 12 to 13 s each on 4 vCPUs (AMD EPYC), summing to 38 s.", "Together these used 35 vCPU-minutes."]}}